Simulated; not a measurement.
{"formula": "Ca2Pd3ZnGa4", "space_group": "P-4m2", "property": "plasma frequency and Fermi velocity", "method": {"name": "r²SCAN", "program": "The DFT code and BoltzTraP2 26.3.1", "known_error": "In our tests on 28 metals, its plasma frequencies missed the measured ones by 13% in the median and were mostly too high, most of all in the magnets Fe and FeSn, at 1.7 and 2.6 times the measured."}, "notes": ["BoltzTraP2 interpolated the bands from 680 irreducible k-points. The sums over the Fermi surface are at 300 K, without spin–orbit coupling. The plasma frequency is Drude's, unscreened. All electrons are taken to have one mean free path λ, which isn't calculated. Correlations that make electrons heavier are left out."], "values": {"plasma_frequency_eV": 5.46, "rms_fermi_velocity_1e5_m_per_s": 6.79, "resistivity_times_mean_free_path_1e-16_ohm_m2": 11.9, "lowest_plasma_frequency_eV": 4.31, "highest_plasma_frequency_eV": 5.94, "resistivity_times_mean_free_path_along_best_axis_1e-16_ohm_m2": 9.79, "resistivity_times_mean_free_path_along_worst_axis_1e-16_ohm_m2": 21.0}, "structure": {"cell": {"a": 4.27, "c": 10.366}, "sites": [["Ca", "2g", 0, 0.5, 0.2485], ["Pd", "1a", 0, 0, 0], ["Pd", "2g", 0, 0.5, 0.6309], ["Zn", "1b", 0.5, 0.5, 0], ["Ga", "1c", 0.5, 0.5, 0.5], ["Ga", "1d", 0, 0, 0.5], ["Ga", "2g", 0, 0.5, 0.8697]], "relaxed_in": "r²SCAN", "starting_structure": "a calculated one from the Alexandria database"}, "ground_state": {"method": "r²SCAN", "program": "dft", "energy_above_hull_meV_per_atom": 35, "magnetic_order": "none"}, "notes_on_the_results": {"notes": ["The plasma frequency is 5.94 eV in the ab plane and 4.31 along c, with a root mean square of 5.46. On their own k-mesh, these sums have 0.47 states per eV and atom at the Fermi level.", "The resistivity times λ is 9.79 × 10⁻¹⁶ Ω m² in the ab plane and 21.0 along c, with a harmonic mean of 11.9."]}, "run_times": {"this_property": ["r²SCAN single point with band energies (10 atoms, 256 k-points, bands at 50 k-points): 27 s on 4 vCPUs (AMD EPYC).", "r²SCAN single point with band energies, 6 runs (10 atoms, 256 k-points): from 17 s (bands at 126 k-points) to 33 s (bands at 320 k-points) on 16 vCPUs (AMD EPYC), summing to 2.7 min.", "BoltzTraP2, band interpolation and Boltzmann transport, 4 runs (10 atoms): from 7 s (8 bands, 50 irreducible k-points) to 12 s (9 bands, 680 irreducible k-points) on 4 vCPUs (AMD EPYC), summing to 39 s.", "Together these used 48 vCPU-minutes."]}}